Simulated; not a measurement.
{"formula": "La3BiS6", "space_group": "R-3", "property": "surface energy and band edges", "of": {"face": "(1 0 -1 1)", "terminations": ["S, with La at 0.52 Å, S at 1.06 Å, S at 1.85 Å and LaS at 1.97 Å beneath it as cut", "S, with La at 0.23 Å, S at 0.48 Å and Bi at 0.78 Å beneath it as cut"]}, "method": {"name": "r²SCAN+rVV10 on a slab", "program": "dft"}, "notes": ["The cut breaks 8.5 La–S (2.85 to 2.95 Å) and 1.4 Bi–S (2.76 Å) bonds per nm², for the two new faces together.", "The slab's two sides differ, so its energy and stress are their means, and any pair of numbers is in the order of the terminations.", "The slab is bare and stoichiometric. A learned potential (PET-OMat) chose its cut.", "The values leave out spin–orbit coupling.", "The remaining notes are on the crystal's structure and ground state.", "Without spin–orbit coupling, the gap in r²SCAN+rVV10 of a compound of Pb, Bi or Po can be far wider than the real one, as it is in PbTe and Bi₂Te₃.", "With spin–orbit coupling a gap in r²SCAN+rVV10 is usually too narrow, so it needn't be nearer the real one than the gap without."], "caution": "Some of these results are doubtful; see the notes after them.", "values": {"mean_surface_energy_J_per_m2": null, "ionisation_energy_eV": null, "electron_affinity_eV": null}, "structure": {"cell": {"a": 11.995, "c": 14.15}, "sites": [["La", "18f", 0.0471, 0.2689, 0.2036], ["Bi", "3a", 0, 0, 0], ["Bi", "3b", 0, 0, 0.5], ["S", "18f", 0.0222, 0.2124, 0.4009], ["S", "18f", 0.031, 0.1912, 0.876]], "relaxed_in": "r²SCAN+rVV10", "starting_structure": "a calculated one from the Alexandria database", "slab": {"atoms": 60, "thickness_A": 25.1, "surface_cell": {"a": 8.38, "b": 8.38, "gamma": 91.4}}}, "ground_state": {"method": "r²SCAN+rVV10", "program": "dft", "energy_above_hull_meV_per_atom": 78, "magnetic_order": "none"}, "notes_on_the_results": {"notes": ["As cut, the slab has an electric field inside, from a polar cut or from charge that passes between its sides, and it wasn't relaxed. Another termination of this face needn't have one. Such a field tilts a slab's levels, and makes its energy depend on its thickness. So its figures are unreliable, and none is given as a value."], "on_the_method": {"known_error": "None applies, since it gives no value."}}, "run_times": {"this_property": ["The learned potential PET-OMat, first guess at the structure, which DFT may not use (20 atoms): 7 s on 4 vCPUs (AMD EPYC).", "The learned potential PET-OMat, screening and relaxations of candidate slabs, 4 runs (at most 128 atoms): from 43 s (1 face) to 6.9 min (14 faces) on 16 vCPUs (Intel Xeon), summing to 9.6 min.", "r²SCAN+rVV10 relaxation in a fixed cell, 4 runs (2 k-points, cell with vacuum): from 62 s (80 atoms, 7 steps) to 5.1 min (100 atoms, 16 steps) on 16 vCPUs (Intel Xeon), summing to 10 min.", "r²SCAN+rVV10 single point, 11 runs: from 9 s (20 atoms, 44 k-points) to 7.0 min (60 atoms, 49 k-points, cell with vacuum) on 16 vCPUs, summing to 22 min.", "r²SCAN+rVV10 single point, 2 runs (20 atoms): 15 s (3×3×3 k-mesh) and 29 s (30 k-points) on 4 vCPUs (Intel Xeon).", "r²SCAN+rVV10 single point with band energies (120 atoms, 3 k-points, bands at 11 k-points, cell with vacuum): 4.5 min on 16 vCPUs (Intel Xeon).", "r²SCAN+rVV10 single point with band energies (20 atoms, 3×3×3 k-mesh, bands at 1 k-point): 16 s on 4 vCPUs (Intel Xeon).", "HSE06 single point with band energies (20 atoms, 3×3×3 k-mesh, bands at 1 k-point): 51 s on 16 vCPUs (Intel Xeon).", "Together these used 13 vCPU-hours.", "These runs were for 5 cuts of its faces together."]}}